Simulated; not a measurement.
{"formula": "Sc2MnZn6", "space_group": "P-3m1", "property": "magnetocrystalline anisotropy and orbital moments", "method": {"name": "r²SCAN with spin–orbit coupling, in the projected form, by second variation, summed by tetrahedra", "program": "dft", "known_error": "On 20 ferromagnetic metals in our tests, given their measured structures and orders, it had the measured easy direction for 16 and the anisotropy constant within a factor of two for 10, but another order can reverse its sign. r²SCAN has no unique form for spins that can tilt. On 60 random magnets with small cells, in the DFT code but with smearing, older PAW data and coarser k-meshes, the spin–orbit part in its multicollinear form, which we trust less, differed from the projected form's by a median of 21%, and had the other sign for 6. In the projected form, second variation came within 10% of self-consistent runs for 56 of the 58 of those that had both."}, "notes": ["The anisotropy is for 0 K, and includes the dipolar energy. We haven't tested the orbital moments against measurements.", "The remaining notes are on the crystal's structure and ground state.", "r²SCAN can give a metal moments that are too large, or that the real one lacks, and can choose the wrong order."], "structure": {"cell": {"a": 5.431, "c": 5.746}, "sites": [["Sc", "2d", "1/3", "2/3", 0.1293], ["Mn", "1a", 0, 0, 0], ["Zn", "6i", 0.1769, 0.8231, 0.6674]], "relaxed_in": "r²SCAN", "starting_structure": "a calculated one from the Alexandria database"}, "values": {"anisotropy_constant_MJ_per_m3": 0.022, "anisotropy_energy_meV_per_magnetic_atom": 0.021, "easy_axis": "c", "direction_is_clear_of_the_k_point_error": true, "orbital_moments_μB": {"spins along c": {"Sc": -0.001, "Mn": 0.009}, "spins along a": {"Sc": -0.002, "Mn": 0.004}}}, "ground_state": {"method": "r²SCAN", "program": "dft", "energy_above_hull_meV_per_atom": 67, "magnetic_order": "antiferromagnetic"}, "notes_on_the_results": {"notes": ["In the calculated order, spins are parallel out to 5.43 Å, and opposed in all of the Mn–Mn pairs at 5.75 Å and in all at 7.91 Å. The real crystal's pattern can be another.", "Spin–orbit coupling is added to the collinear state by second variation. In r²SCAN the spin moments within atomic spheres are Sc ±0.26, Mn ±3.62 μB.", "The easy axis is c. Spins at right angles to it, along a, cost 0.0206 meV per magnetic atom more, so K = 0.0225 MJ/m³, to within about 0.0018 from the k-points and how they are summed.", "In meV per magnetic atom, the energy along a less that along c is made of +0.0225 from spin–orbit coupling in second variation with smearing, +0.0007 from removing the smearing and −0.0026 from the dipolar fields between the atoms (without a sample's shape). Half the change in each element's spin–orbit energy is Sc −0.0071, Mn +0.0197, Zn +0.0101. That splits what two elements cause together equally between them, and would add up to the first part if second order were exact.", "Orbital moments are means over a site's atoms, projected on orthogonalised (Löwdin) atomic orbitals, in second variation, and positive where parallel to the atom's spin.", "The dipolar part is summed over the spin density of the run without spin–orbit coupling. It leaves out each atom's field on itself, taking an atom to be all the points that lie nearest to it. With touching spheres as the atoms, it would be −0.0045 meV per magnetic atom, in place of −0.0026.", "In its projected form, r²SCAN sees the spin density only along the direction that is being tested, so a tilt of the spins away from that direction has no exchange field.", "The finest k-mesh has 1,568 points. The directions' energies are summed on it by tetrahedra, which have no smearing but converge more slowly with the k-mesh. The density, the spin and orbital moments and the elements' shares have a Gaussian smearing of 0.1 eV. The PAW data and the cutoff, of 528 eV, are the defaults of the DFT code."]}, "run_times": {"this_property": ["r²SCAN single point (18 atoms, 196 k-points, spin-polarised): 25 s on 8 vCPUs (Intel Xeon).", "NumPy and SciPy, dipolar sum over the spin density: 9 s on 8 vCPUs (Intel Xeon).", "r²SCAN single point with force-theorem magnetic anisotropy, continued from the converged state (18 atoms, 196 k-points, 1,568-point k-mesh for the non-self-consistent bands, spin-polarised): 8.9 min on 8 vCPUs (Intel Xeon).", "Together these used 76 vCPU-minutes."]}}